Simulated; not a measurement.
{"formula": "Fe2ZrAl", "space_group": "Pmma", "property": "electric field gradients and quadrupole couplings", "method": {"name": "r²SCAN", "program": "dft", "known_error": "In our tests on 74 crystals, none a known magnet or with a U, 83 quadrupole couplings lay typically 10% from the measured ones, but small ones can be far off, and in four salts with nearly degenerate d orbitals Fe's Mössbauer splittings were mostly 1.6 to 3 times too large."}, "notes": ["The gradients are for atoms at rest. Vzz is the tensor's principal value of largest size. A coupling is the size of eQVzz/h, for the isotope's tabulated quadrupole moment Q (Stone, IAEA, INDC(NDS)-0833, 2021). A site's number counts its element's sites in the structure's order.", "The gradients are those of the magnetic state, whose order, uneven filling of the orbitals or slight distortion can give a site a gradient or an asymmetry that the structure's symmetry forbids. Where it makes a site's atoms differ, the largest is given. An NQR line leaves out the hyperfine field of that order, which would split it.", "The remaining notes are on the crystal's structure and ground state.", "r²SCAN puts the magnetic metals Cr, Fe and Co too low in energy beside many of their compounds, so one that has been made can seem unstable, most of all where that element is among its competing phases.", "r²SCAN can give a metal moments that are too large, or that the real one lacks, and can choose the wrong order."], "caution": "Some of these results are doubtful; see the notes after them.", "structure": {"cell": {"a": 4.801, "b": 3.967, "c": 6.489}, "sites": [["Fe", "2a", 0, 0, 0], ["Fe", "2f", 0.25, 0.5, 0.1135], ["Zr", "2f", 0.25, 0.5, 0.6936], ["Al", "2e", 0.25, 0, 0.3545]], "relaxed_in": "r²SCAN", "starting_structure": "a calculated one from the Alexandria database"}, "values": {"sites": {"Fe1": {"Vzz_1e21_V_per_m2": 7.21, "asymmetry": 0.24}, "Fe2": {"Vzz_1e21_V_per_m2": -4.37, "asymmetry": 0.96}, "Zr": {"Vzz_1e21_V_per_m2": 6.22, "asymmetry": 0.53, "isotope": "91Zr", "quadrupole_coupling_size_MHz": 26.5, "highest_NQR_line_MHz": 7.57}, "Al": {"Vzz_1e21_V_per_m2": 1.81, "asymmetry": 0.3, "Vzz_axis": "along a", "isotope": "27Al", "quadrupole_coupling_size_MHz": 6.42, "highest_NQR_line_MHz": 1.89}}}, "ground_state": {"method": "r²SCAN", "program": "dft", "energy_above_hull_meV_per_atom": 72, "magnetic_order": "antiferromagnetic"}, "notes_on_the_results": {"notes": ["By Löwdin's projections, Al's p orbital along the axis of Vzz holds 0.81 electrons, and the two across it 0.90 each on average. These counts move charge from anions to cations, so they compare only between sites with like neighbours, and to about 0.03 electron. In our tests an imbalance of under 0.2 electron followed the gradient poorly.", "At Fe1, Fe2 and Zr, a coarser mesh of k-points may change the gradient by up to a quarter, or by 0.04 × 10²¹ V/m² where it is small.", "Where the asymmetry is near 1, Vzz's sign and axis say little."]}, "run_times": {"this_property": ["r²SCAN single point with electric field gradients, 2 runs (16 atoms, spin-polarised): 34 s (792 k-points) and 42 s (360 k-points) on 16 vCPUs.", "r²SCAN single point (16 atoms, 378 k-points, spin-polarised): 44 s on 16 vCPUs (Intel Xeon).", "Together these used 32 vCPU-minutes."]}}